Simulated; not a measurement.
{"title": "CH₃* + H* → CH₄(g), at the two atoms of one dimer (C–CH₃ and C–H) on otherwise H-covered diamond(001)-2×1", "sort": "recombinative desorption", "process": "epitaxy on diamond from the vapour, or its doping, pretreatment or contamination", "equation": "CH₃* + H* → CH₄(g)", "surface": "H-covered diamond(001)-2×1: rows of dimers, eight to a cell. Each dangling bond bears H, except at the reacting site. The site is the two atoms of one dimer (C and C), of which the first bears CH₃ and the second H. In the equation, * marks a group on the surface.", "series": [{"series": "recombinative desorption, as the crystal changes (reaction: CH₃* + H* → CH₄(g); face: (001)-2×1; cover of the other sites: H; site: the two atoms of one dimer)", "what_changes": "the crystal", "here": "diamond, at the two atoms of one dimer (C–CH₃ and C–H)"}, {"series": "recombinative desorption, as the reaction changes (crystal: diamond; face: (001)-2×1; cover of the other sites: H; site: the two atoms of one dimer)", "what_changes": "the reaction", "here": "CH₃* + H* → CH₄(g), at the two atoms of one dimer (C–CH₃ and C–H)"}, {"series": "recombinative desorption, as the face changes (reaction: CH₃* + H* → CH₄(g); crystal: diamond; cover of the other sites: H)", "what_changes": "the face", "here": "(001)-2×1, at the two atoms of one dimer (C–CH₃ and C–H)"}], "method": {"slab": "The slab has 7 atomic layers, and was built at the bulk's r²SCAN+rVV10 lattice constants. Its lowest two layers are held, as is the underside's ending of H on dimers. The top's reconstruction and cover were chosen, and weren't tested against others. For this record DFT relaxed all but the 48 held atoms of the slab's 147 (C₁₁₃H₃₄), in a periodic cell of 10.06 by 10.06 Å at 90° (1.01 nm²) that is 22.5 Å high.", "dft": "Plane-wave PAW DFT in our DFT code, with a cutoff of 510 eV (around which the plane waves fade out), a 2×2 mesh of k-points shifted from Γ by 0.5 and 0.5 of a step, Gaussian smearing of 0.02 eV and a dipole correction. Each gas is one molecule in a box, at the same cutoff. Structures were converged on r²SCAN+rVV10's own forces, to 0.03 eV/Å unless a doubt says otherwise, by our optimiser, in which a learned potential only chooses the next point. Each energy is then a single point with a search for lower electronic states, magnetic ones included. The values in HSE06-D3(BJ), rev-vdW-DF2, RPBE and ωB97M-V are such single points on r²SCAN+rVV10's structures, and not those methods' own minima or saddles. RPBE has no dispersion term, so can put a state that dispersion binds, as it does a large adsorbed molecule, far too high.", "search": "Paths were searched with the potential PET-MAD (PET-MAD-S 1.6, learned from r²SCAN without spin), with D3(BJ) added. From 2 choices of reacting atoms it relaxed 95 poses with the bonds half made, tried to climb from 3 of them to saddles, and drove the bonds from 10 other starts, and found 11 paths, repeats included. 3 of the lowest paths were then tried in DFT. The record gives one that runs downhill from the gas if there is one, and otherwise the lowest, preferring those without side reactions. Each saddle has a negative curvature in DFT, and was followed down on both sides. A lower path, or another reaction altogether, may exist.", "clusters": "A value “on a cluster” is the slab's in ωB97M-V, plus the named method's less ωB97M-V's on C10H16, which is cut from each structure around the reacting atoms, with H on its 12 cut bonds. A gas is its own cluster. Those runs are our DFT code's, all-electron and scalar-relativistic, with the functionals in x2c-TZVPPall with added diffuse functions, and with no counterpoise correction. CCSD(T) is on restricted Hartree–Fock orbitals, with a frozen core and frozen natural orbitals, in x2c-TZVPPall, and MP2 adds the step to x2c-QZVPPall with diffuse functions, without extrapolating. Whatever the cluster leaves out, such as most of a molecule's binding by dispersion, stays the hybrid's. As a test of the cut, the change from r²SCAN+rVV10 to ωB97M-V in the reaction energy differs by 0.09 eV between cluster and slab, or 3% of that value.", "zero_point_terms": "They are harmonic, from the vibrations of 11 atoms at and around the reacting bonds, with all the others held. Each is for r²SCAN+rVV10's own states, and needn't suit a method whose value is between others."}, "known_errors": ["This sort of step missed our check against measurements. Against 6 measured barriers to the desorption of H₂ from Si, Ge and diamond, and of HCl and HBr from Ge, with zero-point terms added and the lowest of our mechanisms for each, r²SCAN+rVV10 was off by 0.33 eV on average (15% of their mean size), and too high in 4. On the same structures the error was 0.34 eV (15%) in HSE06-D3(BJ), 0.43 eV (19%) in rev-vdW-DF2, 0.49 eV (21%) in RPBE. Of 8 differences over 0.3 eV between those cases, r²SCAN+rVV10 had the right sign in 8, and was off by 0.63 eV (39%) on average. Most of the references rest on desorption peaks with an assumed prefactor, and are uncertain by about 15%. The largest misses, on diamond, are each for one mechanism. ", "In 94 random steps of this kind, a second search with two to four times the tries found a path more than 0.1 eV lower, or one with no barrier, in 6, where barriers averaged 1.0 eV. Six slower ones hadn't ended, and neither search can find a mechanism that wasn't among its routes.", "On our structures, mostly of non-metals, VASP's single points repeated 133 of r²SCAN+rVV10's barriers to 0.008 eV on average (1% of their mean size), and 159 reaction energies to 0.012 eV (1%). A finer k-mesh moved such values by under 0.01 eV on average (under 1%), and by 0.17 eV at most.", "Energies are electronic ones, extrapolated to no smearing, with no zero-point, thermal or entropy terms and no spin–orbit coupling. They hold for this slab and coverage, and the slab's size wasn't varied for this case."], "doubts": ["Some of these results are doubtful; see the notes after them."], "reacting_bonds": {"site_and_mechanism": "the two groups join and leave", "bonds_to_form": ["C144–H143"], "bonds_to_break": ["C6–C144", "C7–H143"]}, "outcome": "One saddle was found on the path.", "values": [{"quantity": "barrier, for a part of the step", "definition": "The energy of the saddle less that of the surface before the step.", "eV": {"r²SCAN+rVV10": 3.92, "CCSD(T) on a cluster": null, "HSE06-D3(BJ)": 4.17, "rev-vdW-DF2": 3.97, "RPBE": 3.63, "ωB97M-V": 4.53}, "agreement": "The slab's 4 methods with dispersion span 0.61 eV, or 16% of r²SCAN+rVV10's value.", "zero_point_term_to_add_eV": {"r²SCAN+rVV10": -0.32}}, {"quantity": "reverse barrier, for a part of the step", "definition": "The energy of the saddle less that of the path's end.", "eV": {"r²SCAN+rVV10": 1.05, "CCSD(T) on a cluster": null, "HSE06-D3(BJ)": 1.18, "rev-vdW-DF2": 1.27, "RPBE": 1.41, "ωB97M-V": 1.52}, "agreement": "The slab's 4 methods with dispersion span 0.47 eV, or 45% of r²SCAN+rVV10's value.", "zero_point_term_to_add_eV": {"r²SCAN+rVV10": -0.17}}, {"quantity": "reaction energy", "definition": "The energy of the products apart less that of the surface before the step. It's negative where the step releases energy. The surface after is the lowest of 2 relaxed forms.", "eV": {"r²SCAN+rVV10": 3.01, "CCSD(T) on a cluster": 3.0, "HSE06-D3(BJ)": 3.14, "rev-vdW-DF2": 2.83, "RPBE": 2.15, "ωB97M-V": 3.16}, "agreement": "The slab's 4 methods with dispersion agree on the sign, and span 0.33 eV, or 11% of r²SCAN+rVV10's value. RPBE, without dispersion, has the same sign as r²SCAN+rVV10.", "zero_point_term_to_add_eV": {"r²SCAN+rVV10": -0.18}}, {"quantity": "reaction energy before anything leaves", "definition": "The energy of the path's end less that of the surface before the step.", "eV": {"r²SCAN+rVV10": 2.87, "CCSD(T) on a cluster": 2.84, "HSE06-D3(BJ)": 2.99, "rev-vdW-DF2": 2.7, "RPBE": 2.21, "ωB97M-V": 3.01}, "agreement": "The slab's 4 methods with dispersion agree on the sign, and span 0.31 eV, or 11% of r²SCAN+rVV10's value. RPBE, without dispersion, has the same sign as r²SCAN+rVV10.", "zero_point_term_to_add_eV": {"r²SCAN+rVV10": -0.15}}, {"quantity": "desorption energy of what leaves", "definition": "The energy of the products apart less that of the path's end. It includes the surface's relaxation afterwards, and no barrier to it was searched for.", "eV": {"r²SCAN+rVV10": 0.14, "CCSD(T) on a cluster": 0.16, "HSE06-D3(BJ)": 0.15, "rev-vdW-DF2": 0.13, "RPBE": -0.06, "ωB97M-V": 0.16}, "agreement": "The slab's 4 methods with dispersion agree on the sign, and span 0.03 eV, or 21% of r²SCAN+rVV10's value. RPBE, without dispersion, has the opposite sign to r²SCAN+rVV10.", "zero_point_term_to_add_eV": {"r²SCAN+rVV10": -0.03}}], "notes": ["Where two minima follow each other on the path, the saddle between them wasn't located. They can differ in conformation or in bonding.", "No rate is given, since the barrier or the vibrations that were calculated don't support one.", "CCSD(T) on a cluster gave no energy for the saddle. A closed shell or a doublet on the cluster can't stand for the slab's spin."], "states": {"about": "All of these are r²SCAN+rVV10's, unless a key names another method. An atom's number is its place in the cell, and a bonded neighbour is any atom within about 1.3 times the sum of the covalent radii, which at a saddle can be a mere contact. Energies count from the surface before the step, with any arriving gas far away. An imaginary wavenumber is from DFT's curvature along a direction that the optimiser's model gave, so its size is a lower limit. Stiff vibrations are the harmonic ones above 1300 cm⁻¹, of the atoms around the reacting bonds alone. Atoms' moments are Hirshfeld's. A slab's gap and edges are those of the whole thin slab at its k-points, surface states and underside included, so they aren't the material's own. Those points omit Γ, so they can overstate even the slab's gap, and serve only to compare states. Where a molecule has no bound empty level, its LUMO is a state of its box. The dipole is the whole cell's, and is positive where its positive end is on top.", "in_order": [{"state": "the surface before the step", "is": "a minimum", "energy_eV": 0.0, "lengths_Å": {"C144–H143": 2.53, "C6–C144": 1.52, "C7–H143": 1.1}, "stiff_vibrations_per_cm": [1305, 1396, 1485, 1497, 3016, 3038, 3095, 3136], "bonded_neighbours_Å": {"C6": "C144 1.52, C26 1.57, C22 1.57, C7 1.63", "C7": "H143 1.10, C23 1.54, C27 1.54, C6 1.63", "H143": "C7 1.10", "C144": "H145 1.09, H147 1.09, H146 1.09, C6 1.52"}, "bader_charges_e": {"C6": 0.02, "C7": 0.01, "H143": -0.03, "C144": 0.04}, "gap_eV": {"r²SCAN+rVV10": 4.4, "HSE06-D3(BJ)": 4.75}, "band_edges_from_the_vacuum_eV": {"r²SCAN+rVV10": {"highest_filled": -4.69, "lowest_empty": -0.29}, "HSE06-D3(BJ)": {"highest_filled": -5.15, "lowest_empty": -0.4}}, "dipole_e_Å": 0.1}, {"state": "the path's start", "is": "a minimum", "energy_eV": 0.0, "lengths_Å": {"C144–H143": 2.53, "C6–C144": 1.52, "C7–H143": 1.09}}, {"state": "intermediate 1", "is": "a minimum", "energy_eV": 3.65, "lengths_Å": {"C144–H143": 2.6, "C6–C144": 4.58, "C7–H143": 1.1}}, {"state": "the saddle", "is": "a saddle", "energy_eV": 3.92, "lengths_Å": {"C144–H143": 1.51, "C6–C144": 3.59, "C7–H143": 1.25}, "angles_deg": {"C6–C144–H143": 26, "C7–H143–C144": 174}, "imaginary_wavenumber_per_cm": 1230, "stiff_vibrations_per_cm": [1318, 1413, 1414, 3060, 3214, 3216], "bonded_neighbours_Å": {"C6": "C22 1.51, C26 1.51, C7 1.53", "C7": "H143 1.25, C6 1.53, C27 1.54, C23 1.54", "H143": "C7 1.25", "C144": "H145 1.08, H147 1.08, H146 1.08"}, "bader_charges_e": {"C6": -0.09, "C7": -0.09, "H143": 0.13, "C144": -0.12}, "moments_muB": {"cell": 0.0, "C6": -0.57, "C144": 0.47, "C7": 0.17}, "gap_eV": {"r²SCAN+rVV10": 2.21, "HSE06-D3(BJ)": 2.94}, "dipole_e_Å": -0.03}, {"state": "intermediate 2", "is": "a minimum", "energy_eV": 2.87, "lengths_Å": {"C144–H143": 1.09, "C6–C144": 4.56, "C7–H143": 2.74}}, {"state": "the path's end", "is": "a minimum", "energy_eV": 2.87, "lengths_Å": {"C144–H143": 1.09, "C6–C144": 4.57, "C7–H143": 2.74}, "bonded_neighbours_Å": {"C6": "C7 1.39, C26 1.52, C22 1.52", "C7": "C6 1.39, C27 1.52, C23 1.52", "H143": "C144 1.09", "C144": "H146 1.09, H147 1.09, H145 1.09, H143 1.09"}, "bader_charges_e": {"C6": -0.1, "C7": -0.1, "H143": 0.02, "C144": 0.0}, "gap_eV": {"r²SCAN+rVV10": 2.68, "HSE06-D3(BJ)": 3.59}, "dipole_e_Å": -0.07}, {"state": "the surface after the step", "is": "a minimum", "stiff_vibrations_per_cm": [1385], "bonded_neighbours_Å": {"C6": "C7 1.39, C26 1.52, C22 1.52", "C7": "C6 1.39, C23 1.52, C27 1.52"}, "bader_charges_e": {"C6": -0.1, "C7": -0.1}, "gap_eV": {"r²SCAN+rVV10": 2.7, "HSE06-D3(BJ)": 3.6}, "band_edges_from_the_vacuum_eV": {"r²SCAN+rVV10": {"highest_filled": -4.63, "lowest_empty": -1.93}, "HSE06-D3(BJ)": {"highest_filled": -5.03, "lowest_empty": -1.43}}, "dipole_e_Å": -0.06}, {"state": "the leaving gas", "is": "a molecule of CH₄", "lengths_Å": {"C144–H143": 1.09}, "bonded_neighbours_Å": {"H143": "C144 1.09", "C144": "H145 1.09, H146 1.09, H147 1.09, H143 1.09"}, "bader_charges_e": {"H143": 0.0, "C144": 0.02}, "homo_lumo_gap_eV": {"r²SCAN+rVV10": 9.74, "HSE06-D3(BJ)": 10.18}}]}, "structures": {"about": "Positions in Å of the reacting groups and the atoms that hold them, with the vacuum along +z. The slab is periodic in its plane, so two bonded atoms may be printed a cell apart. The minima and saddles are r²SCAN+rVV10's.", "the path's start": "C6 4.25 3.77 12.24; C7 5.87 3.77 12.17; C22 3.87 2.50 11.41; C23 6.21 2.50 11.38; C26 3.87 5.04 11.41; C27 6.21 5.05 11.38; H143 6.31 3.77 13.17; C144 3.84 3.78 13.71; H145 4.27 4.64 14.21; H146 2.77 3.80 13.87; H147 4.23 2.90 14.21", "the saddle": "C6 4.27 3.77 12.09; C7 5.80 3.77 12.15; C22 3.85 2.50 11.39; C23 6.20 2.50 11.39; C26 3.85 5.05 11.39; C27 6.20 5.05 11.39; H143 6.26 3.78 13.31; C144 6.67 3.82 14.76; H145 7.34 4.67 14.85; H146 5.68 3.95 15.19; H147 7.13 2.85 14.94", "the path's end": "C6 4.34 3.77 12.05; C7 5.72 3.77 12.05; C22 3.86 2.49 11.40; C23 6.20 2.49 11.40; C26 3.86 5.06 11.40; C27 6.20 5.06 11.40; H143 6.71 3.55 14.60; C144 7.32 3.51 15.51; H145 7.84 4.46 15.63; H146 6.68 3.33 16.37; H147 8.05 2.71 15.42"}, "notes_on_the_results": {"doubts": ["C6–C144 parted between the path's start and intermediate 1, where no saddle was located, so the saddles given are those of other parts of the step.", "Intermediate 1 lies 3.65 eV above the path's start. No path up to it was converged, so a higher saddle may lie there."]}, "run_times": ["relaxations with the learned potential PET-MAD and D3(BJ) (147 atoms): 42 s on 8 vCPUs (AMD EPYC).", "search for the step's paths with the learned potential PET-MAD and D3(BJ) (147 atoms): 1,155 s on 16 vCPUs (AMD EPYC).", "r²SCAN+rVV10 relaxation in our DFT code, with the learned potential PET-MAD choosing the steps, 3 runs (142 to 147 atoms): 31 to 52 s each on 16 vCPUs (AMD EPYC, Intel Xeon).", "r²SCAN+rVV10 single point in our DFT code, with a search for lower electronic states, 9 runs (142 to 147 atoms): 55 to 397 s each on 16 vCPUs (AMD EPYC, Intel Xeon).", "r²SCAN+rVV10 search for saddles and their ends in our DFT code, with the learned potential PET-MAD choosing the steps (147 atoms): 7,503 s on 16 vCPUs (Intel Xeon).", "r²SCAN+rVV10 relaxation of a molecule in our DFT code, with the learned potential PET-MAD choosing the steps (5 atoms): 16 s on 8 vCPUs (AMD EPYC).", "r²SCAN+rVV10 single point of a molecule in our DFT code, with a search for lower electronic states (5 atoms): 17 s on 8 vCPUs (AMD EPYC).", "rev-vdW-DF2 single point of a molecule in our DFT code, with a search for lower electronic states (5 atoms): 18 s on 8 vCPUs (Intel Xeon).", "RPBE single point of a molecule in our DFT code, with a search for lower electronic states (5 atoms): 5 s on 8 vCPUs (AMD EPYC).", "HSE06-D3(BJ) single point of a molecule in our DFT code, with a search for lower electronic states (5 atoms): 20 s on 8 vCPUs (Intel Xeon).", "ωB97M-V single point of a molecule in our DFT code, with a search for lower electronic states (5 atoms): 57 s on 8 vCPUs (Intel Xeon).", "rev-vdW-DF2 single point in our DFT code, with a search for lower electronic states (147 atoms): 69 s on 16 vCPUs (AMD EPYC 9755).", "RPBE single point in our DFT code, with a search for lower electronic states (147 atoms): 43 s on 16 vCPUs (AMD EPYC).", "HSE06-D3(BJ) single point in our DFT code, with a search for lower electronic states (147 atoms): 21 s on one H100.", "ωB97M-V single point in our DFT code, with a search for lower electronic states (147 atoms): 36 s on one H100.", "rev-vdW-DF2 single points on 3 structures in our DFT code, with a search for lower electronic states (147 atoms): 297 s on 16 vCPUs (AMD EPYC).", "RPBE single points on 3 structures in our DFT code, with a search for lower electronic states (147 atoms): 313 s on 16 vCPUs (Intel Xeon).", "HSE06-D3(BJ) single points on 3 structures in our DFT code, with a search for lower electronic states (147 atoms): 57 s on one H100.", "ωB97M-V single points on 3 structures in our DFT code, with a search for lower electronic states (147 atoms): 143 s on one H100.", "r²SCAN+rVV10 force constants by finite differences in our DFT code, 4 runs (142 to 147 atoms): 364 to 1,818 s each on 16 vCPUs (AMD EPYC, Intel Xeon).", "r²SCAN+rVV10 force constants by finite differences in our DFT code (5 atoms): 98 s on 8 vCPUs (Intel Xeon).", "single points of a molecule or a capped cluster in HSE06-D3(BJ), ωB97M-V, r²SCAN+rVV10, in a triple-zeta basis, in our DFT code, 4 runs (5 to 26 atoms): 3 to 16 s each on 8 vCPUs (AMD EPYC).", "CCSD(T) of a molecule or a capped cluster in a triple-zeta basis, with MP2 in a quadruple-zeta one, in our DFT code, 3 runs (21 to 26 atoms): 123 to 542 s each on 16 vCPUs (AMD EPYC).", "CCSD(T) of a molecule or a capped cluster in a triple-zeta basis, with MP2 in a quadruple-zeta one, in our DFT code (5 atoms): 4 s on 8 vCPUs (AMD EPYC)."]}